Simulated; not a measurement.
{"formula": "Ba2HgNpS6", "space_group": "P2_1/c", "property": "Bader charges", "method": {"name": "r²SCAN+rVV10, with Bader's analysis of the density", "program": "our DFT code", "known_error": "In our tests on over 100 crystals, our DFT code's and VASP's mean charges of an element differed by 0.01 e in the median, and by about 0.3 e at most, in perchlorates, where our DFT code's match a calculation with all the electrons."}, "notes": ["Sites are numbered by element in the order of the structure's list, and are given only where an element's atoms differ by 0.05 e or more.", "A Bader charge is not an oxidation state: in a salt it's usually smaller, and in an alloy it also counts how the atoms share the space.", "Our own script averages the atoms' charges, and gives any maximum of the density on a bond between two like atoms of a non-metal or metalloid to those atoms.", "The values leave out spin–orbit coupling.", "The remaining notes are on the crystal's structure and ground state.", "A partly filled 5f shell has several states in r²SCAN, and a calculation can end in one that is up to 0.1 eV per atom above the lowest, with another gap and another ranking of the magnetic orders.", "The ground state's moments on neptunium are the spins alone, without the orbital moments that spin–orbit coupling brings. The real moments on neptunium, and their order, may be quite different, or they may vanish.", "r²SCAN puts the filled 5f levels of neptunium too high and the empty ones too low, so the real gap may be much wider than r²SCAN's.", "r²SCAN+rVV10 can choose the wrong magnetic order, or give one to a crystal that really has none."], "structure": {"cell": {"a": 7.217, "b": 7.661, "c": 11.976, "beta": 126.35}, "sites": [["Ba", "4e", 0.2298, 0.0756, 0.7495], ["Hg", "2a", 0, 0, 0], ["Np", "2d", 0.5, 0, 0.5], ["S", "4e", 0.1715, 0.1786, 0.4558], ["S", "4e", 0.276, 0.7241, 0.453], ["S", "4e", 0.3366, 0.0226, 0.2409]], "relaxed_in": "r²SCAN+rVV10", "starting_structure": "a calculated one from the Alexandria database"}, "values": {"mean_charges_e": {"Ba": 1.52, "Hg": 0.65, "Np": 1.98, "S": -0.95}, "charges_of_unlike_sites_e": {"S1": -0.97, "S2": -0.98, "S3": -0.89}, "mean_basin_volumes_Å3": {"Ba": 26.6, "Hg": 21.3, "Np": 17.1, "S": 29.2}}, "ground_state": {"method": "r²SCAN+rVV10", "program": "our DFT code", "energy_above_hull_meV_per_atom": 119, "magnetic_order": "antiferromagnetic"}, "run_times": {"this_property": ["Our DFT code, r²SCAN+rVV10 single point with Bader charges (20 atoms, 72 k-points, spin-polarised): 1.8 min on 16 vCPUs (Intel Xeon)."]}}